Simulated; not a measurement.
{"formula": "Am(SO4)2·4H2O", "space_group": "Fddd", "property": "orbital make-up of the electronic states", "method": {"name": "r²SCAN+rVV10, with Löwdin's projections of the states", "program": "our DFT code", "known_error": "In our tests on 61 crystals, our DFT code and VASP agreed within 0.05 eV on a centre and 1 point on a share nine times in ten, but another choice of orbitals often changes a share by 10 to 60% of itself, and typically moves a centre by 0.1 eV, or by 0.3 for an early metal's d and 0.7 for a metal's p."}, "notes": ["Our DFT code projects the states on free atoms' orbitals, made orthogonal by Löwdin's method, and our own script averages over energy, so counts and shares are approximate.", "A shell's centre is the mean energy of the middle 80% of its filled states, over all its element's atoms, and its marks are the means around their 10% and 90% points. Its count includes its share of the bonds, so a formally empty shell has one too.", "What a shell has below the lowest energy that is counted, as in the 2s bands of N, O and F, is left out, so its count can be short.", "Energies are from the valence-band top, and states are counted down to −12 eV. A shell may have gaps between its marks, so its centre is a mean and needn't be a level. Weight in a distant band can pull a mark far out, and the centre too.", "In reality the 5f states of Am are much changed by spin–orbit coupling and by correlation, which are left out, so their figures are only a rough guide.", "The shares of the highest filled and the lowest empty state are means over any states that are degenerate with them. Those within 0.3 eV can differ, since a flatter band nearby can outweigh that state.", "The rest of the states lies in shells that aren't named, such as most elements' outer s, or in no orbital, as between the atoms. Most metals' empty p shells aren't projected on, so their neighbours' counts and shares take in part of that weight.", "The d shell of Am is wide enough to take in part of the neighbours' states, so its weight in the filled states can be too high.", "The remaining notes are on the crystal's structure and ground state.", "Nearly all the compounds of Am from which the hull is built are copies of like elements' compounds, so a missing competing phase is likelier than usual.", "A partly filled 5f shell has several states in r²SCAN, and a calculation can end in one that is up to 0.1 eV per atom above the lowest, with another gap and another ranking of the magnetic orders. In our tests against measurement, r²SCAN bound trivalent americium too weakly, by about 0.8 eV for each Am atom, and tetravalent by 0.4. So it can make americium divalent where it really isn't.", "r²SCAN puts the filled 5f levels of americium too high and the empty ones too low, so the real gap may be much wider than r²SCAN's, as it was by 1.5 to 2 eV in our tests of three dioxides.", "r²SCAN+rVV10 can choose the wrong magnetic order, or give one to a crystal that really has none."], "caution": "The crystal's structure or ground state is in some doubt; see the notes after the results.", "structure": {"origin_choice": 2, "cell": {"a": 5.518, "b": 12.139, "c": 26.384}, "sites": [["Am", "8a", 0.125, 0.125, 0.125], ["H", "32h", 0.0539, -0.0002, 0.305], ["H", "32h", 0.1276, 0.35, 0.9801], ["S", "16g", 0.125, 0.125, 0.4285], ["O", "32h", 0.0932, 0.3601, 0.7097], ["O", "32h", 0.106, 0.0265, 0.8548], ["O", "32h", 0.1017, 0.3185, 0.304]], "relaxed_in": "r²SCAN+rVV10", "starting_structure": "a guess, made by putting other elements into another crystal's structure, with its cell estimated from like compounds, by learned potentials and a fit to DFT's volumes"}, "values": {"filled_shells": {"Am 6d": {"electrons_per_atom": 1.4, "centre_eV": -4.47, "lower_mark_eV": -8.4, "upper_mark_eV": -1.5}, "Am 5f": {"electrons_per_atom": 5.7, "centre_eV": -1.34, "lower_mark_eV": -3.2, "upper_mark_eV": -0.2}, "H 1s": {"electrons_per_atom": 0.4, "centre_eV": -6.95, "lower_mark_eV": -8.3, "upper_mark_eV": -4.4}, "S 3p": {"electrons_per_atom": 1.2, "centre_eV": -6.13, "lower_mark_eV": -7.3, "upper_mark_eV": -3.7}, "O 2p": {"electrons_per_atom": 4.9, "centre_eV": -3.21, "lower_mark_eV": -7.2, "upper_mark_eV": -0.5}}, "shares_within_0.3_eV_of_the_valence_band_top_percent": {"O 2p": 74, "Am 5f": 24, "the rest": 1}, "shares_within_0.3_eV_of_the_conduction_band_bottom_percent": {"Am 5f": 77, "O 2p": 19, "the rest": 3}, "shares_of_the_highest_filled_state_percent": {"O 2p": 69, "Am 5f": 29, "the rest": 1}, "shares_of_the_lowest_empty_state_percent": {"Am 5f": 83, "O 2p": 14, "the rest": 3}, "other_spins_edge_below_the_valence_band_top_eV": 0.23, "other_spins_edge_above_the_conduction_band_bottom_eV": 2.05, "top_and_bottom_have_opposite_spins": false}, "ground_state": {"method": "r²SCAN+rVV10", "program": "our DFT code", "energy_above_hull_meV_per_atom": 10, "magnetic_order": "ferromagnetic", "kind_of_order_is_decided_in_this_method": false}, "notes_on_the_results": {"notes": ["The remaining notes are on the crystal's structure and ground state.", "The ground state's moments on americium are the spins alone, without the orbital moments that spin–orbit coupling brings. The real moments on americium, and their order, may be quite different, or they may vanish.", "The magnetic order is undecided, since the lowest states are too close to rank with confidence.", "A distortion to a lower symmetry shifts atoms by up to 0.03 Å, which is averaged out in the structure that is given."]}, "run_times": {"this_property": ["Our DFT code, r²SCAN+rVV10 single point with density of states (92 atoms, 90 k-points, 297-point k-mesh for the density of states, spin-polarised): 14 min on 16 vCPUs (Intel Xeon)."]}}